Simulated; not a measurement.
{"material": "amorphous Sb₃₉Ge₂₅Te₃₆", "family": "selector and phase-change alloys", "design": {"base": "Ge", "second": "Sb", "second_percent": 39, "third": "Te", "third_percent": 36, "fourth": null, "fourth_percent": 0}, "nominal_atomic_percent": {"Ge": 25.0, "Sb": 39.0, "Te": 36.0}, "method": "One cell of this glass, which learned potentials quenched from the melt and DFT then relaxed. One cell's values scatter about the glass's. The melts were cooled under a load, which was chosen to bring six trial glasses near their measured densities. So fast a quench leaves more disorder than a real glass has, and the composition may really crystallise or unmix. VASP then calculated the cells in r²SCAN+rVV10 at one k-point, without spin. A cell counts as relaxed if no force is over 0.15 eV/Å. A learned potential proposes how the ions follow a strain or a field, and directions in which it slides are pinned. That can leave one cell's modulus a fifth too high. The moduli are Voigt's averages, an upper bound. Neighbours are counted within 0.4 Å of the sum of their covalent radii but not across four-membered rings, and their means are over the atoms. The mean bond length averages each kind of bond's median. The formation energy is from the elements' crystals and molecules, whose runs had their own cutoff and k-meshes, with no correction. The electrons' responses are plain r²SCAN's. The spectrum is of independent electrons on a finer mesh, with the empty bands raised by HSE06's shift. Tauc's line is fitted where α is 100,000 to 400,000 per cm. The index is at 1550 nm, from that spectrum alone. The index leaves out the defects' absorption, below the Tauc gap or under 0.25 eV in r²SCAN. A nearly gapless cell's index can be a fifth from the others'.", "check_against_measurements": {"summary": "Against measurements on chalcogenide films and glasses, this method's mean error, and its root-mean-square error in a change, were: density 3% low and 4% (32 cases, and 1 with no value); Young's modulus 14% low and 20% (32 cases); index 7% high and 11% (18 cases); dielectric constant κ 4% high and 24% (8 cases, and 2 with no value); Tauc gap 22% low and 29% (27 cases). Over amorphous materials of all sorts, they were 1% high and 2% for 50 bond lengths, and 1% high and 13% for 53 coordination numbers. Between like materials the Tauc gap did no better than predicting no change. There were too few cases to judge dielectric constant κ. No formation energy or thermal conductivity was compared.", "properties": {"density": {"bar": "met", "least_change_taken_as_resolved": "10%"}, "Young's modulus": {"bar": "missed, with an error in a change of 20%, against a bar of 13% and 44% for predicting no change", "least_change_taken_as_resolved": "22%"}, "refractive index": {"bar": "missed, with an error in a change of 11%, against a bar of 3.5% and 22% for predicting no change", "least_change_taken_as_resolved": "13%"}, "mean bond length": {"bar": "missed, with an error in a change of 2.7% among films, against a bar of 2% and 22% for predicting no change", "least_change_taken_as_resolved": "4%"}, "mean coordination number": {"bar": "missed, with an error in a change of 13% (15% among films), against a bar of 10% and 69% for predicting no change", "least_change_taken_as_resolved": "17%"}}, "failed": {"Tauc gap, between like materials": "an error in a change of 29%, against a bar of 9% and 24% for predicting no change"}}, "doubts": ["Its gap in r²SCAN is under 0.25 eV on the spectrum's finer mesh, and defect levels often inflate such a cell's ε∞, which here is 25.2."], "atoms_in_the_cell": {"Ge": 24, "Sb": 38, "Te": 35}, "density_g_per_cm3": 5.806, "youngs_modulus_gpa": 31.699, "mean_coordination": 2.948, "mean_bond_length_angstrom": 2.758, "formation_energy_ev_per_atom": 0.077, "refractive_index": 5.221, "tauc_gap_ev": 0.391, "bulk_modulus_gpa": 22.367, "shear_modulus_gpa": 12.541, "electronic_dielectric_constant": 25.195, "hse06_gap_between_levels_at_gamma_ev": 0.568, "failures": [], "structure_from_the_learned_potential": {"cubic_cell_side_angstrom": 14.507, "positions_angstrom": {"Ge": [[5.676, 10.976, 7.537], [12.159, 5.793, 4.954], [14.063, 10.934, 6.018], [9.784, 5.341, 4.04], [14.312, 7.99, 12.518], [7.577, 0.758, 12.709], [3.526, 1.458, 1.478], [11.632, 14.259, 1.3], [3.911, 3.904, 1.149], [9.489, 6.649, 7.983], [10.865, 1.064, 5.916], [5.371, 0.144, 2.546], [6.503, 0.161, 6.832], [6.077, 1.34, 4.636], [7.937, 3.272, 4.482], [8.28, 5.253, 9.655], [12.066, 7.338, 1.507], [7.546, 4.483, 13.508], [4.485, 10.73, 9.647], [11.845, 6.119, 7.378], [12.589, 7.533, 10.763], [9.714, 1.982, 12.11], [12.538, 7.977, 3.901], [0.66, 1.452, 8.338]], "Sb": [[4.622, 11.999, 2.18], [13.531, 7.944, 8.291], [8.315, 7.115, 5.632], [6.251, 8.387, 7.601], [3.753, 12.683, 11.235], [7.463, 0.762, 0.978], [11.178, 5.701, 12.196], [6.147, 3.965, 8.68], [6.203, 11.755, 14.279], [12.62, 9.254, 14.21], [6.024, 8.369, 2.696], [2.355, 0.218, 6.419], [1.338, 1.672, 12.089], [6.352, 9.279, 10.786], [10.379, 3.744, 10.199], [8.429, 12.612, 1.344], [13.606, 13.202, 4.743], [9.945, 1.569, 2.503], [1.144, 5.353, 9.479], [6.514, 13.662, 10.8], [3.898, 11.172, 5.584], [7.901, 1.68, 8.51], [13.228, 4.897, 1.322], [4.875, 8.465, 13.123], [2.074, 7.074, 13.751], [11.912, 10.258, 7.527], [3.2, 10.835, 13.445], [1.101, 1.3, 2.62], [14.309, 4.108, 5.46], [10.603, 13.67, 9.91], [7.23, 9.125, 0.181], [14.359, 11.036, 1.374], [0.877, 6.766, 1.825], [11.949, 12.008, 2.72], [10.825, 9.431, 11.466], [13.861, 0.83, 0.259], [9.492, 3.156, 6.684], [2.518, 9.006, 9.013]], "Te": [[2.009, 5.481, 6.85], [3.783, 2.468, 5.293], [3.594, 6.692, 10.344], [0.384, 8.986, 4.47], [10.336, 13.055, 13.846], [10.623, 9.371, 5.035], [12.062, 0.864, 11.672], [0.736, 14.062, 10.257], [12.252, 14.118, 7.593], [12.993, 3.764, 7.983], [2.856, 4.413, 13.342], [9.529, 6.802, 1.809], [2.581, 2.873, 9.739], [4.367, 14.451, 8.35], [6.316, 5.011, 1.273], [3.417, 9.077, 2.07], [3.568, 0.524, 13.538], [12.493, 1.965, 4.098], [6.576, 10.897, 3.95], [6.299, 4.982, 5.888], [1.556, 11.694, 7.509], [13.571, 4.508, 13.053], [9.298, 14.044, 4.457], [9.305, 9.087, 8.885], [7.819, 12.414, 7.285], [12.448, 11.541, 10.505], [2.693, 5.104, 3.13], [9.884, 3.474, 14.281], [6.145, 2.877, 12.027], [3.785, 8.366, 6.1], [1.099, 10.11, 11.479], [7.797, 6.585, 11.91], [1.514, 13.085, 3.222], [0.026, 12.836, 13.725], [8.083, 11.453, 11.502]]}}, "structure_relaxed_by_dft": {"cubic_cell_side_angstrom": 14.58, "positions_angstrom": {"Ge": [[5.668, 11.065, 7.65], [12.248, 5.801, 5.048], [14.159, 10.979, 6.025], [9.883, 5.349, 4.129], [14.377, 7.991, 12.632], [7.541, 0.765, 12.81], [3.544, 1.467, 1.432], [11.677, 14.34, 1.319], [3.961, 3.904, 1.179], [9.537, 6.657, 8.08], [10.871, 1.022, 5.919], [5.34, 0.115, 2.577], [6.486, 0.133, 6.825], [6.111, 1.371, 4.638], [8.012, 3.261, 4.404], [8.249, 5.264, 9.721], [12.212, 7.276, 1.523], [7.6, 4.501, 13.665], [4.479, 10.765, 9.765], [11.905, 6.072, 7.486], [12.614, 7.674, 10.819], [9.682, 1.996, 12.207], [12.738, 7.939, 3.918], [0.785, 1.611, 8.303]], "Sb": [[4.625, 12.041, 2.182], [13.47, 8.061, 8.302], [8.452, 7.192, 5.664], [6.334, 8.439, 7.619], [3.759, 12.759, 11.324], [7.453, 0.721, 0.992], [11.205, 5.767, 12.205], [6.123, 4.017, 8.591], [6.238, 11.753, 14.38], [12.62, 9.265, 14.307], [6.156, 8.432, 2.775], [2.428, 0.218, 6.39], [1.325, 1.759, 12.184], [6.383, 9.247, 10.854], [10.366, 3.737, 10.272], [8.452, 12.613, 1.326], [13.753, 13.28, 4.754], [9.87, 1.524, 2.519], [1.248, 5.414, 9.598], [6.524, 13.713, 10.847], [3.873, 11.258, 5.673], [7.871, 1.708, 8.484], [13.348, 4.78, 1.142], [4.94, 8.518, 13.27], [2.147, 7.243, 13.996], [11.879, 10.37, 7.403], [3.184, 10.894, 13.503], [1.068, 1.354, 2.52], [14.355, 4.103, 5.572], [10.63, 13.725, 9.865], [7.342, 9.134, 0.215], [14.441, 11.05, 1.311], [0.853, 6.619, 1.886], [12.091, 12.048, 2.749], [10.846, 9.579, 11.517], [13.909, 0.878, 0.19], [9.515, 3.14, 6.677], [2.455, 9.087, 9.131]], "Te": [[1.936, 5.618, 6.905], [3.882, 2.52, 5.484], [3.628, 6.792, 10.497], [0.476, 9.175, 4.328], [10.401, 13.029, 13.929], [10.736, 9.447, 4.857], [11.988, 0.844, 11.722], [0.663, 14.32, 10.267], [12.345, 14.255, 7.632], [13.08, 3.706, 8.115], [2.974, 4.608, 13.451], [9.661, 6.766, 1.841], [2.669, 2.93, 9.84], [4.364, 14.425, 8.389], [6.367, 5.0, 1.376], [3.528, 8.98, 2.034], [3.535, 0.452, 13.605], [12.498, 1.998, 4.116], [6.598, 11.014, 3.995], [6.41, 5.048, 5.868], [1.553, 11.723, 7.603], [13.7, 4.62, 12.915], [9.425, 13.957, 4.464], [9.348, 9.121, 8.942], [7.832, 12.483, 7.352], [12.49, 11.619, 10.385], [2.689, 4.991, 3.208], [9.96, 3.467, 14.4], [6.118, 2.921, 12.211], [3.891, 8.432, 6.101], [1.058, 10.18, 11.55], [7.803, 6.603, 12.024], [1.539, 13.214, 3.149], [14.51, 12.928, 13.733], [8.095, 11.486, 11.529]]}}, "run_times": ["melt and quench on a learned NEP in LAMMPS, and an anneal on PET-MAD-S 1.6, 6 runs (97 to 103 atoms): 1,020 to 1,228 s each on 4 vCPUs (AMD EPYC).", "r²SCAN+rVV10 relaxation in VASP, 6 runs (97 to 103 atoms): 525 to 1,357 s each on 16 vCPUs (AMD EPYC, Intel Xeon).", "r²SCAN response to a field in VASP (97 atoms): 3,143 s on 16 vCPUs (AMD EPYC).", "r²SCAN+rVV10 force constants in VASP (97 atoms): 714 s on 16 vCPUs (AMD EPYC).", "r²SCAN+rVV10 elastic constants in VASP, 6 runs (97 to 103 atoms): 773 to 1,426 s each on 16 vCPUs (AMD EPYC, Intel Xeon).", "HSE06 levels in VASP, 4 runs (97 to 103 atoms): 175 to 252 s each on 16 vCPUs (AMD EPYC, Intel Xeon).", "r²SCAN optical spectrum in VASP, 4 runs (97 to 103 atoms): 556 to 2,231 s each on 16 vCPUs (AMD EPYC).", "r²SCAN response to a field in VASP, with no result, 3 runs: 76 to 10,294 s each on 16 vCPUs (AMD EPYC, Intel Xeon)."]}